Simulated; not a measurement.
{"material": "amorphous SiO₂/largely crystalline HfO₂ with an oxide layer of 75% Ta and 25% Gd", "family": "dipole layers between amorphous silica and largely crystalline hafnia", "design": {"dopant": "Gd", "codopant": "Ta", "share": 75}, "added_cations_1e14_per_cm2": {"Gd": 1.81, "Ta": 5.44}, "method": "Learned potentials made this structure. NEP89 quenched the two films, and PET-MAD relaxed them, and then, with every mass set to 25 u, melted the middle of the stack at 5000 K, held it at 3200 K for 4.5 ps, cooled it to 1400 K in 9 ps and then to 100 K, and relaxed it. r²SCAN in VASP at 420 eV (PAW, Γ point, dipole correction) then relaxed it for up to 12 steps, towards 0.12 eV/Å. Atoms tagged 0 stayed where the potentials put them, and those tagged 2 moved as one body. A threshold shift is the vacuum step of a blank, which is the same stack with a layer of HfO₂, less this stack's. The learned potential is poor for open 4f shells, so it melted Y in place of Gd, and only the DFT relaxation tells the two apart. There Gd is trivalent, with its 4f electrons held in the core, so their levels are left out of the gap. Our DFT code has no PAW file of Eu, Gd or Yb with 4f in the core, so VASP calculated these cells. The undoped ones are our DFT code's.", "check_against_measurements": "This method missed its check: for six elements, differences between mean shifts were 0.32 V off, where 0.25 was allowed and predicting no change gives 0.44. That supports a large change's direction, and not its size. The other quantities are unchecked. Measured with Gd alone, in other stacks: about −0.35 V from a cap of unknown dose, though +0.11 V without the gate's silicon overlayer (Caraveo-Frescas et al., Applied Physics Letters, 2012).", "limits": "There is no silicon channel, gate metal or fixed charge, and the layer was put at the interface by hand. The potentials have no explicit long-range electrostatics. PET-MAD's energies favour large dipoles more than r²SCAN's do, so it probably exaggerates differences between layers. The slab's free faces can set its gap. The melt's height is fixed by an assumed volume for each oxide, which the added thickness mostly repeats.", "note": "This is one small glass. Its step scatters from glass to glass by 0.6 to 1.2 V, depending on the layer, so only the mean of many is a prediction. A state's shares are of its weight inside VASP's PAW spheres, and another division would give other shares.", "zero_of_the_shifts": "The blank only adds HfO₂ to HfO₂, which should shift nothing, yet its vacuum step lies 0.26 ± 0.05 V from that of the stack with no layer, for an unknown cause. So the zero of these shifts is unsure by about that much, and those from the blank were mostly more negative than the measured ones. This layer's mean shift is negative from the blank and positive from the stack with no layer, so the calculation doesn't show which way it moves a threshold.", "threshold_shift_of_all_cells_V": {"mean": -0.2, "standard_error": 0.069, "cells": 125, "mean_from_the_stack_with_no_layer": 0.067}, "r2SCAN": {"vacuum_step_hafnia_less_silica_eV": -0.868, "slab_gap_eV": 3.877, "highest_filled_state_shares": {"O": 0.93, "Si": 0.0, "Hf": 0.02, "Ta": 0.03, "Gd": 0.02}, "lowest_empty_state_shares": {"O": 0.15, "Si": 0.02, "Hf": 0.04, "Ta": 0.78, "Gd": 0.02}, "threshold_shift_V": -0.421, "largest_force_left_eV_per_angstrom": 0.075, "dopants": {"Gd": {"effective_coordination_number": 5.5, "oxygen_bond_angstrom": 2.31, "share_of_its_oxygens_on_Si": 0.09, "share_of_its_oxygens_on_Hf": 0.45}, "Ta": {"effective_coordination_number": 5.08, "oxygen_bond_angstrom": 1.949, "share_of_its_oxygens_on_Si": 0.27, "share_of_its_oxygens_on_Hf": 0.42}}, "Si_O_Si_bridges": 44, "oxygens_on_one_Si": 8, "O_O_bonds": 0}, "structure_from_the_learned_potentials": {"cell_angstrom": [10.5, 10.5, 30.0], "elements": "O O O Si O Si Si Si Si O O O Si O O Si O O Si O Si O O Si O Si O Si O Si O O O O O Si O O Si O Si O O O O O O Si O O O O O O O Si O Si Si Si Si O Si O O O O O Si O O O O Hf O Hf Hf O O O O O O O O O Hf Hf O O O Hf O Hf O O O O Hf O Hf O O O Hf O Hf Hf O O O O Hf Hf Hf O Hf Hf O Hf O O O Hf Hf Hf O O O Hf O Hf O O O O O O O O Hf O O O Ta Ta O O O O Ta O O Gd O O Ta O Gd Ta O O O O O O Ta O O O", "tags": "10100111100101111100001100001000111111010101001000010001111010110101010022122122122221112121112222212211211121221221111211112212122111212111122211111111111111111111111111", "positions_angstrom": [[2.818, 5.376, 10.357], [8.64, 5.703, 7.742], [1.996, 9.741, 9.409], [5.654, 4.928, 6.932], [6.681, 10.021, 9.042], [5.39, 0.48, 9.009], [0.097, 8.714, 13.184], [1.534, 6.172, 14.126], [1.595, 4.818, 9.45], [6.353, 4.644, 8.378], [8.553, 8.902, 7.624], [2.006, 4.845, 13.28], [1.719, 0.686, 8.723], [9.704, 1.749, 11.14], [6.403, 8.458, 12.693], [9.518, 0.146, 11.19], [4.351, 9.789, 8.592], [0.209, 9.805, 11.94], [2.967, 1.622, 6.154], [2.766, 3.223, 5.843], [8.082, 9.222, 9.121], [2.188, 3.916, 8.212], [7.886, 8.145, 10.392], [0.623, 2.502, 10.992], [8.873, 7.211, 5.595], [7.969, 4.474, 8.589], [9.904, 9.843, 5.583], [2.728, 4.519, 6.796], [7.927, 8.6, 17.111], [0.227, 0.651, 6.124], [0.451, 7.987, 6.964], [4.494, 1.259, 5.66], [6.076, 3.38, 11.463], [9.319, 10.137, 9.669], [7.988, 4.65, 10.206], [3.242, 8.751, 9.137], [1.542, 1.677, 9.962], [5.758, 1.12, 12.87], [8.563, 2.838, 6.201], [2.773, 6.55, 15.088], [8.208, 5.837, 6.171], [4.933, 1.249, 10.393], [2.876, 1.287, 7.748], [3.768, 2.834, 12.512], [8.455, 3.114, 7.815], [5.592, 3.574, 6.067], [1.118, 7.424, 13.131], [9.53, 8.482, 6.41], [0.432, 0.506, 7.739], [6.58, 5.996, 6.124], [1.726, 0.815, 5.462], [3.802, 7.893, 10.403], [4.114, 5.325, 7.058], [0.811, 6.047, 8.75], [7.326, 1.817, 5.786], [7.875, 8.656, 11.977], [2.232, 2.756, 14.847], [2.382, 3.263, 13.295], [4.012, 6.342, 10.83], [1.43, 6.865, 7.498], [5.089, 2.138, 11.793], [1.761, 5.754, 6.347], [6.626, 4.858, 11.119], [0.548, 3.994, 10.36], [8.563, 4.352, 5.515], [1.225, 2.503, 12.472], [5.712, 1.647, 7.899], [5.456, 5.762, 10.402], [5.797, 2.002, 6.328], [9.069, 8.082, 12.935], [2.737, 7.598, 8.129], [9.898, 2.016, 5.82], [8.218, 3.005, 22.725], [9.691, 10.004, 24.11], [1.596, 8.247, 20.808], [9.693, 3.004, 24.11], [1.854, 8.254, 23.006], [6.807, 8.284, 20.873], [0.487, 4.752, 24.477], [2.967, 6.504, 22.722], [9.265, 2.926, 18.854], [5.688, 6.506, 22.528], [8.546, 1.256, 24.538], [3.295, 4.754, 24.536], [8.216, 6.507, 22.726], [0.02, 7.958, 16.812], [5.421, 3.083, 20.365], [2.708, 8.426, 18.951], [0.486, 8.255, 24.48], [3.989, 10.083, 18.866], [5.687, 10.004, 22.529], [5.353, 9.982, 20.426], [4.32, 1.283, 20.684], [0.22, 6.568, 20.428], [0.441, 3.004, 22.522], [5.735, 1.254, 24.485], [2.969, 3.004, 22.721], [8.547, 8.256, 24.538], [4.441, 3.003, 24.112], [1.579, 1.271, 20.866], [7.104, 1.256, 23.014], [3.294, 1.255, 24.535], [1.414, 2.807, 18.768], [1.512, 4.584, 17.106], [7.106, 4.755, 23.012], [1.472, 10.041, 18.89], [5.596, 6.474, 20.441], [0.126, 10.029, 20.418], [0.438, 10.003, 22.523], [4.291, 4.94, 20.364], [0.439, 6.505, 22.523], [8.548, 4.757, 24.537], [8.095, 8.24, 19.152], [7.102, 8.256, 23.015], [1.856, 4.753, 23.006], [2.646, 1.289, 17.048], [2.733, 4.67, 18.989], [2.864, 1.24, 19.231], [9.568, 4.783, 20.525], [4.438, 10.004, 24.113], [9.433, 6.648, 18.836], [6.822, 4.734, 20.899], [1.601, 4.716, 20.739], [8.192, 4.733, 18.984], [1.855, 1.255, 23.006], [9.692, 6.505, 24.109], [6.906, 6.462, 18.938], [5.736, 4.754, 24.482], [1.489, 6.55, 18.763], [4.439, 6.503, 24.112], [5.69, 3.004, 22.528], [8.034, 1.33, 19.132], [8.119, 10.273, 11.939], [6.653, 9.944, 18.908], [3.294, 8.254, 24.534], [3.908, 6.002, 17.865], [0.486, 1.255, 24.477], [6.808, 1.238, 20.812], [4.814, 8.191, 14.527], [9.537, 8.288, 20.678], [0.118, 2.967, 20.398], [2.966, 10.005, 22.722], [8.215, 10.005, 22.725], [5.734, 8.254, 24.487], [5.585, 6.716, 13.536], [4.202, 7.02, 16.328], [5.447, 5.848, 15.159], [7.129, 9.849, 14.989], [3.924, 3.001, 18.868], [9.066, 5.03, 17.119], [1.427, 2.643, 16.619], [5.433, 8.198, 17.106], [9.525, 1.247, 20.684], [9.548, 9.905, 16.423], [2.879, 8.434, 16.877], [7.671, 0.844, 17.126], [6.462, 9.864, 16.801], [0.28, 5.847, 15.106], [2.548, 10.117, 15.475], [5.382, 10.082, 13.946], [3.558, 10.245, 13.602], [4.87, 0.069, 15.771], [6.779, 3.097, 18.894], [6.895, 5.694, 12.509], [4.29, 8.042, 20.224], [4.112, 6.337, 12.474], [0.086, 6.125, 17.019], [0.015, 1.561, 16.331], [9.28, 10.056, 18.815], [0.393, 9.545, 14.56]]}, "structure_after_r2SCAN": {"cell_angstrom": [10.5, 10.5, 30.0], "elements": "O O O Si O Si Si Si Si O O O Si O O Si O O Si O Si O O Si O Si O Si O Si O O O O O Si O O Si O Si O O O O O O Si O O O O O O O Si O Si Si Si Si O Si O O O O O Si O O O O Hf O Hf Hf O O O O O O O O O Hf Hf O O O Hf O Hf O O O O Hf O Hf O O O Hf O Hf Hf O O O O Hf Hf Hf O Hf Hf O Hf O O O Hf Hf Hf O O O Hf O Hf O O O O O O O O Hf O O O Ta Ta O O O O Ta O O Gd O O Ta O Gd Ta O O O O O O Ta O O O", "tags": "10100111100101111100001100001000111111010101001000010001111010110101010022122122122221112121112222212211211121221221111211112212122111212111122211111111111111111111111111", "positions_angstrom": [[2.878, 5.387, 10.298], [8.64, 5.703, 7.742], [2.038, 9.754, 9.413], [5.654, 4.928, 6.932], [6.681, 10.021, 9.042], [5.38, 0.455, 8.969], [0.149, 8.633, 13.033], [1.552, 6.105, 13.966], [1.612, 4.826, 9.453], [6.353, 4.644, 8.378], [8.553, 8.902, 7.624], [2.03, 4.801, 13.104], [1.719, 0.686, 8.723], [9.682, 1.754, 11.176], [6.44, 8.353, 12.602], [9.508, 0.148, 11.171], [4.367, 9.758, 8.51], [0.216, 9.753, 11.819], [2.967, 1.622, 6.154], [2.766, 3.223, 5.843], [8.082, 9.222, 9.121], [2.188, 3.916, 8.212], [7.934, 8.109, 10.343], [0.604, 2.499, 10.993], [8.873, 7.211, 5.595], [7.969, 4.474, 8.589], [9.904, 9.843, 5.583], [2.728, 4.519, 6.796], [7.869, 8.479, 16.914], [0.227, 0.651, 6.124], [0.451, 7.987, 6.964], [4.494, 1.259, 5.66], [6.091, 3.334, 11.329], [9.276, 10.198, 9.642], [8.031, 4.644, 10.194], [3.267, 8.747, 9.12], [1.492, 1.676, 9.941], [5.793, 1.108, 12.784], [8.563, 2.838, 6.201], [2.77, 6.462, 14.963], [8.208, 5.837, 6.171], [4.887, 1.2, 10.344], [2.876, 1.287, 7.748], [3.797, 2.819, 12.399], [8.455, 3.114, 7.815], [5.592, 3.574, 6.067], [1.181, 7.363, 12.96], [9.53, 8.482, 6.41], [0.432, 0.506, 7.739], [6.58, 5.996, 6.124], [1.726, 0.815, 5.462], [3.855, 7.897, 10.381], [4.114, 5.325, 7.058], [0.811, 6.047, 8.75], [7.326, 1.817, 5.786], [7.916, 8.586, 11.929], [2.351, 2.754, 14.744], [2.426, 3.234, 13.194], [4.065, 6.344, 10.805], [1.43, 6.865, 7.498], [5.104, 2.11, 11.706], [1.761, 5.754, 6.347], [6.662, 4.823, 11.091], [0.581, 4.007, 10.391], [8.563, 4.352, 5.515], [1.249, 2.427, 12.449], [5.712, 1.647, 7.899], [5.527, 5.789, 10.394], [5.797, 2.002, 6.328], [9.121, 7.989, 12.848], [2.737, 7.598, 8.129], [9.898, 2.016, 5.82], [8.158, 2.912, 22.468], [9.632, 9.911, 23.852], [1.535, 8.157, 20.574], [9.633, 2.911, 23.852], [1.794, 8.161, 22.749], [6.749, 8.176, 20.624], [0.427, 4.659, 24.22], [2.907, 6.411, 22.465], [9.222, 2.819, 18.629], [5.628, 6.413, 22.271], [8.486, 1.162, 24.281], [3.235, 4.661, 24.279], [8.156, 6.414, 22.468], [-0.003, 7.866, 16.602], [5.379, 2.983, 20.133], [2.66, 8.334, 18.773], [0.427, 8.162, 24.223], [3.926, 9.978, 18.683], [5.627, 9.911, 22.271], [5.3, 9.878, 20.202], [4.286, 1.189, 20.445], [0.151, 6.474, 20.196], [0.381, 2.91, 22.264], [5.675, 1.16, 24.228], [2.909, 2.911, 22.464], [8.487, 8.163, 24.281], [4.381, 2.91, 23.855], [1.523, 1.179, 20.629], [7.044, 1.162, 22.756], [3.234, 1.162, 24.278], [1.373, 2.712, 18.554], [1.506, 4.52, 16.92], [7.046, 4.662, 22.754], [1.425, 9.945, 18.669], [5.535, 6.366, 20.196], [0.073, 9.93, 20.18], [0.378, 9.91, 22.265], [4.245, 4.822, 20.179], [0.379, 6.412, 22.266], [8.488, 4.664, 24.28], [8.05, 8.123, 18.944], [7.042, 8.162, 22.758], [1.796, 4.659, 22.749], [2.642, 1.198, 16.873], [2.7, 4.584, 18.821], [2.823, 1.145, 19.024], [9.525, 4.687, 20.263], [4.378, 9.91, 23.855], [9.377, 6.561, 18.609], [6.772, 4.642, 20.652], [1.544, 4.62, 20.516], [8.143, 4.623, 18.744], [1.795, 1.161, 22.748], [9.632, 6.412, 23.852], [6.867, 6.349, 18.713], [5.676, 4.66, 24.225], [1.431, 6.457, 18.56], [4.379, 6.41, 23.855], [5.63, 2.91, 22.27], [7.998, 1.233, 18.929], [8.139, 10.209, 11.944], [6.617, 9.877, 18.707], [3.234, 8.161, 24.277], [3.883, 5.962, 17.789], [0.426, 1.162, 24.22], [6.76, 1.15, 20.585], [4.872, 8.114, 14.466], [9.485, 8.19, 20.454], [0.062, 2.866, 20.166], [2.906, 9.911, 22.465], [8.155, 9.912, 22.468], [5.674, 8.161, 24.23], [5.641, 6.62, 13.506], [4.186, 6.948, 16.221], [5.429, 5.741, 15.123], [7.159, 9.75, 14.824], [3.868, 2.917, 18.663], [9.042, 4.917, 16.903], [1.424, 2.566, 16.451], [5.364, 8.158, 17.042], [9.48, 1.149, 20.45], [9.497, 9.829, 16.188], [2.832, 8.347, 16.712], [7.643, 0.766, 16.937], [6.437, 9.78, 16.639], [0.263, 5.76, 14.889], [2.543, 10.03, 15.296], [5.416, 10.008, 13.772], [3.599, 10.099, 13.387], [4.892, 0.023, 15.58], [6.74, 2.997, 18.674], [6.953, 5.582, 12.51], [4.243, 7.946, 20.025], [4.148, 6.293, 12.448], [0.061, 6.033, 16.817], [0.045, 1.465, 16.06], [9.224, 9.946, 18.607], [0.441, 9.462, 14.397]]}, "run_times": ["melt and quench of 2 cells with the learned potential PET-MAD, 64 runs (170 atoms): 2,797 to 6,468 s each on 4 vCPUs (AMD EPYC, Intel Xeon).", "r²SCAN relaxation in VASP, 127 runs (170 atoms): 1,144 to 11,300 s each on 16 vCPUs (AMD EPYC, Intel Xeon).", "HSE06 single point in VASP, 4 runs (170 atoms): 1,618 to 2,633 s each on 16 vCPUs (AMD EPYC)."]}